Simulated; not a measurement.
{"formula": "Nb2VB6", "space_group": "P6/mmm", "property": "electric field gradients and quadrupole couplings", "method": {"name": "r²SCAN", "program": "dft", "known_error": "In our tests on 74 crystals, none a known magnet or with a U, 83 quadrupole couplings lay typically 10% from the measured ones, but small ones can be far off, and in four salts with nearly degenerate d orbitals Fe's Mössbauer splittings were mostly 1.6 to 3 times too large."}, "notes": ["The gradients are for atoms at rest. Vzz is the tensor's principal value of largest size. A coupling is the size of eQVzz/h, for the isotope's tabulated quadrupole moment Q (Stone, IAEA, INDC(NDS)-0833, 2021).", "The gradients are those of the magnetic state, whose order, uneven filling of the orbitals or slight distortion can give a site a gradient or an asymmetry that the structure's symmetry forbids. Where it makes a site's atoms differ, the largest is given. An NQR line leaves out the hyperfine field of that order, which would split it.", "The remaining notes are on the crystal's structure and ground state.", "r²SCAN can give a metal moments that are too large, or that the real one lacks, and can choose the wrong order."], "caution": "Some of these results are doubtful; see the notes after them.", "values": {"sites": {"Nb": {"Vzz_1e21_V_per_m2": 5.25, "asymmetry": 0.02, "isotope": "93Nb", "quadrupole_coupling_size_MHz": 40.6, "highest_NQR_line_MHz": 6.77}, "V": {"Vzz_1e21_V_per_m2": -1.36, "asymmetry": 0.05, "isotope": "51V", "quadrupole_coupling_size_MHz": 1.71, "highest_NQR_line_MHz": 0.365}, "B": {"Vzz_1e21_V_per_m2": -0.28, "asymmetry": 0.49, "Vzz_axis": "at right angles to c", "isotope": "11B", "quadrupole_coupling_size_MHz": 0.27, "highest_NQR_line_MHz": 0.14}}}, "structure": {"cell": {"a": 5.296, "c": 3.284}, "sites": [["Nb", "2c", "1/3", "2/3", 0], ["V", "1a", 0, 0, 0], ["B", "6k", 0.3284, 0, 0.5]], "relaxed_in": "r²SCAN", "starting_structure": "a calculated one from the Alexandria database"}, "ground_state": {"method": "r²SCAN", "program": "dft", "energy_above_hull_meV_per_atom": 21, "magnetic_order": "antiferromagnetic"}, "notes_on_the_results": {"notes": ["By Löwdin's projections, B's p orbital along the axis of Vzz holds 0.87 electrons, and the two across it 0.88 each on average. These counts move charge from anions to cations, so they compare only between sites with like neighbours, and to about 0.03 electron. In our tests an imbalance of under 0.2 electron followed the gradient poorly.", "At Nb and V, a coarser mesh of k-points may change the gradient by up to a quarter, or by 0.04 × 10²¹ V/m² where it is small."]}, "run_times": {"this_property": ["r²SCAN single point with electric field gradients, 2 runs (18 atoms, spin-polarised): 21 s (528 k-points) and 35 s (1,120 k-points) on 16 vCPUs (Intel Xeon).", "r²SCAN single point (18 atoms, 750 k-points, spin-polarised): 31 s on 16 vCPUs (Intel Xeon).", "Together these used 23 vCPU-minutes."]}}